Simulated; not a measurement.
{"step": "Mo(CH3NCH2)(N(CH3)2)3* → Mo(N(CH3)2)3* + CH3NCH2*", "face": "Mo₅Si₃(110)", "about": "Part of a network of reactions for the thermal atomic layer deposition of Mo5Si3 on itself. The slab was cut from the crystal at rev-vdW-DF2's lattice (a = 9.661, c = 4.905 Å), and is 6.8 Å thick, with its lowest 39% of atoms held and Si outermost. In rev-vdW-DF2 it had the lowest surface energy of 18 endings of 3 low-index faces that aren't polar, each in its smallest cell, at chemical potentials midway between those of the film's equilibria with its two neighbouring solids. In rev-vdW-DF2's tests of this slab with Cl, CO and an adatom, a finer k-mesh than the energies' moved an energy of adsorption by up to 0.01 eV (0.7%), a wider cell (where the site was the same) by 0.010 eV (0.5%), and more held layers by 0.11 eV (5.8%), where the percentages are of those energies' mean size.", "method": "Plane-wave PAW DFT in our DFT code. rev-vdW-DF2 made the structures and vibrations, from starts that learned potentials proposed, and r²SCAN+rVV10, optB88-vdW and RPBE are single points on those structures. optB88-vdW is close kin to rev-vdW-DF2, so their agreement shows little, and RPBE has no dispersion, so it binds large fragments too weakly. A star marks what is adsorbed. Each fragment is alone in its cell on a clean face, where a film that grows is crowded and rough. Energies are electronic, with no zero-point energy unless they say so. The slab is Mo50Si40, with its lowest 35 atoms held, in a cell of 1.68 nm² by 25 Å, with a dipole correction. Its k-mesh is 2×2 shifted for structures and 3×3 shifted for energies, which are extrapolated from a Gaussian smearing of 0.2 eV. Each energy had a search for lower electronic states. rev-vdW-DF2's also tested for a magnet, and the other methods have spin only where it found one. Wavenumbers are with the slab held still, so by the reduced mass the stretch of a bond to one of its atoms is too low, by up to about half where that atom is much the lighter. Reactants and products are each at their lowest found, and apart, from runs that aren't among those timed here. Atoms count as bonded within 1.22 times the sum of their covalent radii plus 0.1 Å, and hollows of different stacking aren't told apart.", "search": "The learned potential PET-MAD began 18 scans and 40 guesses with the bonds half made, and refined the lowest, which it also tried at 24 other places. Another learned potential climbed from 32 copies of the lowest tops. DFT tried 1 of the lowest paths, and a lower one may exist. Moves between sites and conformers are taken to be faster than the step. One calculator jumped between all these structures, which is the likely cause of any warning on its trajectory's energy.", "known_errors": ["Against 15 barriers of small molecules on Ru, Rh, Ir and NiAl, derived from measurements (three are those of functionals that match molecular beams, one of them RPBE), the mean absolute error was 0.41 eV (46% of the mean size) in rev-vdW-DF2, 0.50 (55%) in r²SCAN+rVV10, 0.35 (39%) in optB88-vdW and 0.16 (18%) in RPBE. On average rev-vdW-DF2 put the 7 from the gas 0.56 eV (77%) too low, the 5 splittings on the surface 0.29 eV (31%) too low and the 3 recombinations 0.28 eV (22%) too high. In rev-vdW-DF2, 29 differences between them of over 0.2 eV (0.87 on average) were 58% off, and 86% had the right sign. So rev-vdW-DF2 missed our pass mark (0.2 eV and 25%, with differences under 50% off and 85% right in sign). RPBE met it. Trends between faces are barely tested. No measured case had a halogen, a precursor or a large ligand, or was on Mo or a silicide.", "In all 26 whole reactions that were checked against tabulated enthalpies (of metal halides, carbonyls and RuO₄), all four methods put the way from the gaseous precursor to the film too far uphill, by a mean 1.6 to 1.9 eV a molecule (47% to 57% of the mean size). Their spread doesn't show this error, and how it's shared among the steps is unknown.", "A random 162 steps were searched again on PET-MAD alone, about three times as hard and from another seed. In rev-vdW-DF2 its top was over 0.1 eV lower (about 14% of a typical barrier) in 24, and that much higher in 11. Only 10 of the lower ones were converged saddles that lead to the products, and those were at most 0.5 eV lower.", "As a test of the program alone, VASP made r²SCAN+rVV10 single points on the same structures for 1099 steps of smaller fragments without spin. Its barriers differed from our DFT code's by a mean 0.004 eV (0.6% of their mean size), and by at most 0.03."], "outcome": "The top is a saddle that was converged on DFT's forces, with a negative curvature along its mode. DFT relaxations from its two sides gave the structures before and after it. Those could stop at 0.05 eV/Å, so either may be a shelf and no true minimum.", "top_above_the_reactants_eV": {"rev-vdW-DF2": 1.13, "r²SCAN+rVV10": 1.18, "optB88-vdW": 1.17, "RPBE": 1.11, "range": "0.07 eV, 6% of their mean size (0.05 eV without RPBE)"}, "reaction_energy_eV": {"rev-vdW-DF2": -1.43, "r²SCAN+rVV10": -1.44, "optB88-vdW": -1.35, "RPBE": -1.3, "range": "0.14 eV, 10% of their mean size (0.09 eV without RPBE)", "signs": "agree"}, "rates": {"about": "By transition-state theory, at kT/h over the highest in free energy of the top and the two sides, with no tunnelling, diffusion or count of equivalent paths. Where two fragments meet, a constant is per site, and is to be multiplied by both coverages. The adsorbate's atoms vibrate harmonically on a rigid slab, with imaginary modes and those under 50 cm⁻¹ raised to that, which understates the entropy of what is loosely bound.", "°C": [200, 300, 400], "forward": {"rev-vdW-DF2_zero_point_change_to_the_top_eV": 0.03, "rev-vdW-DF2_prefactor_over_the_top_at_300_°C_per_s": "6.9e+12", "log10_rate_constant_per_s": {"rev-vdW-DF2": [0.4, 2.6, 4.1], "r²SCAN+rVV10": [-0.1, 2.2, 3.8], "optB88-vdW": [0.1, 2.3, 3.9], "RPBE": [0.7, 2.8, 4.3], "range": [0.8, 0.6, 0.5], "range_without_RPBE": [0.5, 0.4, 0.3]}}, "backward": {"rev-vdW-DF2_zero_point_change_to_the_top_eV": 0.04, "rev-vdW-DF2_prefactor_over_the_top_at_300_°C_per_s": "2.4e+12", "log10_rate_constant_per_s": {"rev-vdW-DF2": [-15.4, -10.5, -7.1], "r²SCAN+rVV10": [-16.0, -11.1, -7.6], "optB88-vdW": [-14.9, -10.2, -6.8], "RPBE": [-13.7, -9.2, -6.0], "range": [2.3, 1.9, 1.6], "range_without_RPBE": [1.1, 0.9, 0.8]}}}, "in_rev-vdW-DF2": {"apart": {"Mo(CH3NCH2)(N(CH3)2)3*": "Mo to 1 Mo and 2 Si; C to 2 Mo; H to 1 Mo (×2); N to 1 Si; N to 1 Mo; C to 1 Mo", "Mo(N(CH3)2)3*": "Mo to 3 Mo and 3 Si; C to 1 Mo; H to 1 Mo (×2); N to 1 Mo (×2)", "CH3NCH2*": "C to 1 Si; N to 2 Mo"}, "along_the_path": {"before": {"eV_against_the_top_on_the_structures_mesh": -0.79, "parting_Mo1–N5_Å": 1.93, "bonded": "Mo to 1 Mo and 2 Si; C to 1 Si; N to 1 Si; C to 1 Mo; H to 1 Mo; N to 1 Mo"}, "top": {"eV_against_the_top_on_the_structures_mesh": 0.0, "parting_Mo1–N5_Å": 2.19, "bonded": "Mo to 2 Mo and 3 Si; C to 1 Si; N to 1 Si (×2); C to 1 Mo; H to 1 Mo; N to 1 Mo"}, "after": {"eV_against_the_top_on_the_structures_mesh": -1.87, "parting_Mo1–N5_Å": 3.46, "bonded": "Mo to 3 Mo and 3 Si; C to 1 Si; N to 1 Si (×2); C to 1 Mo; H to 1 Mo; N to 1 Mo"}}, "at_the_top": {"bonds_to_the_slab_Å": {"Mo1–Si(s)": [2.42, 2.71, 2.82], "Mo1–Mo(s)": [2.9, 3.39], "C2–Si(s)": [1.93], "N5–Si(s)": [2.26], "N14–Si(s)": [1.81], "C28–Mo(s)": [2.54], "H29–Mo(s)": [2.0], "N32–Mo(s)": [2.18]}, "own_bonds_Å": {"Mo1–N5": 2.19, "C2–N5": 1.47, "N5–C6": 1.47, "Mo1–N14": 2.55, "C10–N14": 1.48, "N14–C15": 1.47, "Mo1–N23": 2.04, "C19–N23": 1.45, "N23–C24": 1.46, "C28–H29": 1.16, "Mo1–N32": 2.15, "C28–N32": 1.45, "N32–C33": 1.48}, "bader_charge_e": -1.4, "bader_charges_e": {"Mo1": 1.21, "C2": -0.32, "N5": -1.07, "C6": 0.32, "C10": 0.29, "N14": -1.36, "C15": 0.31, "C19": 0.35, "N23": -1.04, "C24": 0.31, "C28": 0.22, "N32": -1.06, "C33": 0.3}, "work_function_eV": {"clean": 4.94, "with_it": 3.8}, "d_band_centre_of_the_bonded_atoms_when_clean_eV": -0.35, "largest_move_of_a_slab_atom_Å": 0.29, "wavenumbers_cm-1": "117i 35 65 95 108 118 136 145 158 163 166 191 204 210 241 244 252 266 268 282 292 299 305 316 324 335 345 353 365 385 402 422 465 500 503 524 569 648 748 890 896 915 922 997 1011 1017 1023 1024 1038 1062 1072 1080 1088 1098 1103 1117 1125 1127 1131 1172 1204 1205 1207 1278 1375 1376 1378 1379 1391 1398 1401 1406 1408 1416 1421 1422 1426 1434 1436 1439 1448 1450 1461 1463 1537 2299 2834 2835 2840 2859 2870 2873 2874 2892 2894 2899 2906 2918 2950 2964 2970 2983 3011 3016 3042 3049 3057 3124", "structure_Å": "Mo1 0.00 0.00 1.28; C2 -1.27 -3.09 1.84; H3 -2.11 -3.14 2.56; H4 -0.74 -4.06 1.95; N5 -0.34 -1.99 2.13; C6 0.16 -2.22 3.49; H7 0.72 -3.17 3.55; H8 -0.69 -2.31 4.19; H9 0.80 -1.40 3.82; C10 2.93 -1.87 2.43; H11 2.83 -1.90 3.52; H12 2.40 -2.72 1.98; H13 4.00 -1.96 2.17; N14 2.40 -0.59 1.89; C15 2.97 0.51 2.69; H16 2.79 1.48 2.21; H17 4.07 0.38 2.80; H18 2.51 0.50 3.69; C19 -0.77 0.84 4.27; H20 -1.58 1.58 4.43; H21 -1.20 -0.17 4.30; H22 -0.08 0.94 5.13; N23 -0.07 1.07 3.02; C24 0.42 2.44 2.99; H25 1.12 2.64 3.83; H26 0.94 2.66 2.04; H27 -0.41 3.17 3.07; C28 -2.58 1.47 1.44; H29 -3.63 1.63 0.98; H30 -1.83 2.21 1.13; H31 -2.83 1.69 2.49; N32 -2.15 0.10 1.23; C33 -3.09 -0.70 2.05; H34 -2.83 -0.62 3.12; H35 -4.11 -0.29 1.91; H36 -3.13 -1.74 1.76; Mo(s) 0.76 -0.33 -2.00; Si(s) -0.32 1.77 -0.89; Mo(s) -1.89 -0.52 -0.85; Si(s) 0.36 -2.02 -0.01; Si(s) 2.36 -0.58 0.08; Si(s) -1.90 -3.11 0.02; Mo(s) -3.26 1.87 -0.97"}}, "notes": ["Whatever has over nine atoms other than H is in a wider cell than the rest. Each energy is taken against its own cell's clean slab.", "Past the top further bonds part, to give Mo(N(CH3)2)2* + N(CH3)2* + CH3NCH2*, so the path doesn't end at the equation's products, and any backward rate follows only from detailed balance."], "run_times": ["a search for a fragment's poses with the learned potential PET-MAD (126 atoms): 1,757 s on 16 vCPUs (AMD EPYC).", "a search for a step's saddles with the learned potential PET-MAD (126 atoms): 2,825 s on 16 vCPUs (Intel Xeon).", "rev-vdW-DF2 search for a saddle and its ends in our DFT code, with the learned potential PET-MAD choosing the steps (126 atoms): 1,927 s on 16 vCPUs (AMD EPYC).", "rev-vdW-DF2 relaxation of a slab in our DFT code (90 atoms): 49 s on 16 vCPUs (AMD EPYC).", "rev-vdW-DF2 single point on a slab in our DFT code, with a search for lower electronic states, 3 runs (90 to 126 atoms): 79 to 846 s each on 16 vCPUs (AMD EPYC, Intel Xeon).", "r²SCAN+rVV10 single point on a slab in our DFT code, with a search for lower electronic states, 2 runs (90 to 126 atoms): 182 to 726 s each on 16 vCPUs (AMD EPYC, Intel Xeon).", "optB88-vdW single point on a slab in our DFT code, with a search for lower electronic states, 2 runs (90 to 126 atoms): 117 to 248 s each on 16 vCPUs (Intel Xeon).", "RPBE single point on a slab in our DFT code, with a search for lower electronic states, 2 runs (90 to 126 atoms): 86 to 307 s each on 16 vCPUs (AMD EPYC, Intel Xeon).", "searches for saddles and their ends with a learned potential, and not DFT (126 atoms): 29 s on one shared H100.", "rev-vdW-DF2 force constants of an adsorbate by finite differences in our DFT code, 6 runs (126 atoms): 775 to 2,566 s each on 16 vCPUs (AMD EPYC, Intel Xeon)."]}